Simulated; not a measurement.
{"formula": "Rh6ZnGa5", "space_group": "Cmmm", "property": "Bader charges", "method": {"name": "r²SCAN, with Bader's analysis of the density", "program": "our DFT code", "known_error": "In our tests on over 100 crystals, our DFT code's and VASP's mean charges of an element differed by 0.01 e in the median, and by about 0.3 e at most, in perchlorates, where our DFT code's match a calculation with all the electrons."}, "notes": ["A Bader charge is not an oxidation state: in a salt it's usually smaller, and in an alloy it also counts how the atoms share the space.", "Our own script averages the atoms' charges, and gives any maximum of the density on a bond between two like atoms of a non-metal or metalloid to those atoms.", "Electrons between the atoms, as in an electride, count as an atom's unless the density has a maximum there."], "values": {"mean_charges_e": {"Rh": -0.65, "Zn": 0.53, "Ga": 0.68}, "mean_basin_volumes_Å3": {"Rh": 16.2, "Zn": 10.3, "Ga": 10.7}}, "structure": {"cell": {"a": 4.234, "b": 12.709, "c": 5.996}, "sites": [["Rh", "4k", 0, 0, 0.2547], ["Rh", "8n", 0, 0.3315, 0.2506], ["Zn", "2b", 0.5, 0, 0], ["Ga", "2c", 0.5, 0, 0.5], ["Ga", "4i", 0, 0.1634, 0], ["Ga", "4j", 0, 0.1668, 0.5]], "relaxed_in": "r²SCAN", "starting_structure": "a calculated one from the Alexandria database"}, "ground_state": {"method": "r²SCAN", "program": "our DFT code", "energy_above_hull_meV_per_atom": 0, "magnetic_order": "none"}, "run_times": {"this_property": ["Our DFT code, r²SCAN single point with Bader charges (12 atoms, 540 k-points): 41 s on 4 vCPUs (AMD EPYC)."]}}